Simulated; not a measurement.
{"formula": "Bi2Sn4Se7", "space_group": "C2/m", "property": "orbital make-up of the electronic states", "method": {"name": "r²SCAN+rVV10, with Löwdin's projections of the states", "program": "our DFT code", "known_error": "In our tests on 61 crystals, our DFT code and VASP agreed within 0.05 eV on a centre and 1 point on a share nine times in ten, but another choice of orbitals often changes a share by 10 to 60% of itself, and typically moves a centre by 0.1 eV, or by 0.3 for an early metal's d and 0.7 for a metal's p."}, "notes": ["Our DFT code projects the states on free atoms' orbitals, made orthogonal by Löwdin's method, and our own script averages over energy, so counts and shares are approximate.", "A shell's centre is the mean energy of the middle 80% of its filled states, over all its element's atoms, and its marks are the means around their 10% and 90% points. Its count includes its share of the bonds, so a formally empty shell has one too.", "Energies are from the Fermi level, and states are counted down to −17 eV. A shell may have gaps between its marks, so its centre is a mean and needn't be a level. Weight in a distant band can pull a mark far out, and the centre too.", "Densities of states are of both spins, and are converged to about 5%, except beside narrow peaks and in dips. Those at the Fermi level are averaged over about 0.1 eV, so beside a steep edge they take in its tail.", "The rest of the states lies in shells that aren't named, such as most elements' outer s, or in no orbital, as between the atoms.", "These states are calculated without spin–orbit coupling, which would split Bi 6p, Se 4p and Sn 5p."], "caution": "The crystal's structure or ground state is in some doubt; see the notes after the results.", "structure": {"cell": {"a": 13.391, "b": 5.937, "c": 9.414, "beta": 98.72}, "sites": [["Bi", "4i", 0.2109, 0, 0.1452], ["Sn", "4i", 0.0744, 0, 0.7337], ["Sn", "4i", 0.3586, 0, 0.5577], ["Se", "2a", 0, 0, 0], ["Se", "4i", 0.1475, 0, 0.4314], ["Se", "4i", 0.2819, 0, 0.8661], ["Se", "4i", 0.4202, 0, 0.2858]], "relaxed_in": "r²SCAN+rVV10", "starting_structure": "a calculated one from the Materials Project"}, "values": {"filled_shells": {"Bi 6s": {"electrons_per_atom": 1.9, "centre_eV": -11.16, "lower_mark_eV": -14.4, "upper_mark_eV": -5.0}, "Bi 6p": {"electrons_per_atom": 2.3, "centre_eV": null, "lower_mark_eV": null, "upper_mark_eV": -1.7}, "Sn 5s": {"electrons_per_atom": 1.9, "centre_eV": -6.11, "lower_mark_eV": -9.2, "upper_mark_eV": -0.9}, "Sn 5p": {"electrons_per_atom": 1.8, "centre_eV": null, "lower_mark_eV": null, "upper_mark_eV": -1.5}, "Se 4p": {"electrons_per_atom": 4.5, "centre_eV": -3.17, "lower_mark_eV": -6.3, "upper_mark_eV": -1.2}}, "states_at_the_fermi_level_per_eV_per_atom": 0.059, "mean_states_per_eV_per_atom_in_ranges_from_the_fermi_level": {"−1.5 to 0 eV": 0.35, "−0.3 to 0 eV": 0.12, "0 to 0.3 eV": 0.079, "0 to 1.5 eV": 0.3}, "shares_at_the_fermi_level_percent": {"Se 4p": 33, "Bi 6p": 30, "Sn 5s": 16, "Sn 5p": 13, "Bi 6s": 1, "the rest": 8}, "states_at_the_fermi_level_per_eV_per_atom_of_its_element": {"Bi 6s": 0.002, "Bi 6p": 0.12, "Sn 5s": 0.03, "Sn 5p": 0.024, "Se 4p": 0.036}}, "ground_state": {"method": "r²SCAN+rVV10", "program": "our DFT code", "energy_above_hull_meV_per_atom": 58, "magnetic_order": "none"}, "notes_on_the_results": {"notes": ["Part of Bi 6p lies far down, among the s bands, which pull its lower mark down to −11.4 eV, and can pull its centre too, which comes out at −4.59 eV, so neither is given as a value.", "Part of Sn 5p lies far down, among the s bands, which pull its lower mark down to −13.1 eV, and can pull its centre too, which comes out at −4.52 eV, so neither is given as a value.", "Within 1.5 eV of the Fermi level the density of states, per eV and atom and averaged over about 0.1 eV, is highest (0.56) at −0.70 eV. Within 1.5 eV of the Fermi level it is lowest (0.041) at +0.05 eV.", "The remaining notes are on the crystal's structure and ground state.", "The ground state's bands, in r²SCAN+rVV10, touch or overlap only slightly, and that functional can close a real gap."]}, "run_times": {"this_property": ["Our DFT code, r²SCAN+rVV10 single point with density of states (13 atoms, 196 k-points, 1,008-point k-mesh for the density of states): 78 s on 16 vCPUs (AMD EPYC)."]}}